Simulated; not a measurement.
{"material": "amorphous BaTiO₃ on InP", "family": "amorphous insulators on silicon, germanium and other cubic channels", "design": {"channel": "InP", "host": "Ti", "guest": "Ba", "share": 0.5, "nitrogen": 0}, "what": "one periodic stack of amorphous BaTiO₃ and InP(001), with two interfaces", "formula": "Ba27In48Ti27O93P40", "method": "A stack is periodic, with two abrupt interfaces on InP(001), and has no native oxide, interlayer, hydrogen or fixed charge. Both of the channel's faces end in In. The insulator has just enough extra anions to take the electrons of the faces' cut bonds. The insulator was melted and quenched between the faces by the learned potential PET-MAD, with every mass set to 25 u, under restraints that keep the channel whole, its back bonds free of anions, the anions apart and the film unpolarised. Then r²SCAN relaxed it for up to about eight steps at one k-point, with the channel's inner planes held, and lined up the two sides by the potentials at their atoms. The insulator's edges are medians over 6 cells of the glass alone, which PET-MAD quenched and r²SCAN relaxed. They are from PBE0 with 1/ε∞ of exact exchange, in one snapshot of PET-MAD's zero-point and 300 K vibrations. The channel's edges are HSE06's at r²SCAN's lattice, with the valence edge raised as spin–orbit coupling raises r²SCAN's. The code is our DFT code, but for the channel's lattice and spin–orbit shift and the glass's ε∞, which are VASP's.", "check_against_measurements": {"summary": "This method failed its check, against internal photoemission from one group on 12 channels and photoemission from seven groups on silicon. Between channels, a change in the insulator's conduction edge over the channel's valence edge was 0.68 eV off (root mean square), where 0.5 was allowed and predicting no change gives 0.70. A change of insulator was 0.69 eV off for electrons, against 0.64, and 0.87 for holes, against 0.92. Without silica, both were about twice as far off as predicting no change. Against internal photoemission, the conduction edges of insulators other than silica lay 0.5 eV too low on silicon, on average, and 0.5 eV too high on germanium. Barriers for holes were 0.7 eV too high on average, and Al₂O₃'s and HfO₂'s on silicon 0.9 to 2.3 eV too high. Nine of the alloy channels weren't compared, SiGe among them. The channel's gap, which the barrier for electrons subtracts, is unchecked, as are the density, the permittivity and the bonds.", "properties": {}}, "caveats": ["The potential feels no long-range field, and it sets where the ions near the interface end up, and so the interface's dipole. Melting eight pairs again in r²SCAN moved their mean barriers by up to 0.7 eV, and the standard errors leave that out.", "A stack has a gap if r²SCAN gives it over 0.3 eV at its one k-point. The others are averaged in, and the mean is unsound if they are the majority.", "By our own rule, a cell is partly crystallised if its cations' strongest Bragg peak is over half a perfect crystal's. Glassy ones have 0.15 to 0.4 of it, and some lie between.", "The hybrid's gaps of these glasses can miss those of real films by about 2 eV either way. Silica's is 9.9 eV against a measured 8.9 (Afanas'ev and Stesmans, 2000)."], "this_stack": {"electron_barrier_ev": 2.531, "hole_barrier_ev": 2.029, "r2scan_gap_at_one_k_point_ev": 1.822}, "mean_of_all_stacks": {"electron_barrier_ev": 2.608, "hole_barrier_ev": 1.951, "percent_with_a_gap": 100.0}, "partly_crystallised": false, "strongest_bragg_peak_of_the_cations": 0.218, "mean_atom_of_the_channel_faces": {"bonds_to_insulator_anions": 2.125, "bonds_to_insulator_cations": 0.312, "bonds_along_the_face": 0.0, "share_with_under_four_bonds": 0.0}, "largest_force_left_ev_angstrom": 0.214, "quench_ps": 13.8, "structure_from_learned_potential": {"lattice_angstrom": [[11.81, 0.0, 0.0], [0.0, 11.81, 0.0], [0.0, 0.0, 36.052]], "sites_fractional": [["In", 0.0236, 0.9824, 0.4063], ["In", 0.2585, 0.1823, 0.4214], ["In", 0.995, 0.4687, 0.407], ["In", 0.2251, 0.7113, 0.4075], ["In", 0.5146, 0.0271, 0.4146], ["In", 0.7511, 0.2398, 0.4124], ["In", 0.4942, 0.5009, 0.4064], ["In", 0.7853, 0.7868, 0.4106], ["P", 0.1363, 0.3502, 0.3717], ["P", 0.3809, 0.1227, 0.3672], ["P", 0.1315, 0.8562, 0.3639], ["P", 0.3736, 0.6243, 0.3657], ["P", 0.6254, 0.369, 0.3713], ["P", 0.8864, 0.1206, 0.3716], ["P", 0.6318, 0.8842, 0.3725], ["P", 0.8749, 0.6211, 0.3723], ["In", 0.0013, 0.2493, 0.3283], ["In", 0.2521, 0.9978, 0.3271], ["In", 0.993, 0.7416, 0.3264], ["In", 0.2426, 0.4906, 0.3285], ["In", 0.5, 0.2521, 0.3272], ["In", 0.7542, 0.0031, 0.329], ["In", 0.5057, 0.7583, 0.3294], ["In", 0.7481, 0.5001, 0.329], ["P", 0.125, 0.125, 0.2866], ["P", 0.375, 0.375, 0.2866], ["P", 0.125, 0.625, 0.2866], ["P", 0.375, 0.875, 0.2866], ["P", 0.625, 0.125, 0.2866], ["P", 0.875, 0.375, 0.2866], ["P", 0.625, 0.625, 0.2866], ["P", 0.875, 0.875, 0.2866], ["In", 0.0, 0.0, 0.2457], ["In", 0.25, 0.25, 0.2457], ["In", 0.0, 0.5, 0.2457], ["In", 0.25, 0.75, 0.2457], ["In", 0.5, 0.0, 0.2457], ["In", 0.75, 0.25, 0.2457], ["In", 0.5, 0.5, 0.2457], ["In", 0.75, 0.75, 0.2457], ["P", 0.125, 0.375, 0.2047], ["P", 0.375, 0.125, 0.2047], ["P", 0.125, 0.875, 0.2047], ["P", 0.375, 0.625, 0.2047], ["P", 0.625, 0.375, 0.2047], ["P", 0.875, 0.125, 0.2047], ["P", 0.625, 0.875, 0.2047], ["P", 0.875, 0.625, 0.2047], ["In", 0.0, 0.25, 0.1638], ["In", 0.25, 0.0, 0.1638], ["In", 0.0, 0.75, 0.1638], ["In", 0.25, 0.5, 0.1638], ["In", 0.5, 0.25, 0.1638], ["In", 0.75, 0.0, 0.1638], ["In", 0.5, 0.75, 0.1638], ["In", 0.75, 0.5, 0.1638], ["P", 0.125, 0.125, 0.1228], ["P", 0.375, 0.375, 0.1228], ["P", 0.125, 0.625, 0.1228], ["P", 0.375, 0.875, 0.1228], ["P", 0.625, 0.125, 0.1228], ["P", 0.875, 0.375, 0.1228], ["P", 0.625, 0.625, 0.1228], ["P", 0.875, 0.875, 0.1228], ["In", 0.9981, 0.0064, 0.0814], ["In", 0.2432, 0.2508, 0.0786], ["In", 0.0043, 0.4968, 0.0803], ["In", 0.255, 0.7429, 0.0836], ["In", 0.4991, 0.0019, 0.0815], ["In", 0.7505, 0.2481, 0.0813], ["In", 0.5042, 0.4943, 0.0831], ["In", 0.7545, 0.7469, 0.0835], ["P", 0.1234, 0.3809, 0.0335], ["P", 0.3644, 0.1126, 0.038], ["P", 0.1202, 0.8637, 0.0449], ["P", 0.3814, 0.6194, 0.043], ["P", 0.6222, 0.3699, 0.0404], ["P", 0.8826, 0.1381, 0.0387], ["P", 0.6396, 0.8823, 0.0441], ["P", 0.8697, 0.6181, 0.042], ["In", 0.9703, 0.2853, 0.9899], ["In", 0.2721, 0.9381, 0.0039], ["In", 0.9833, 0.755, 0.0036], ["In", 0.2742, 0.4949, 0.9962], ["In", 0.4798, 0.2601, 0.002], ["In", 0.7774, 0.9906, 0.002], ["In", 0.5335, 0.7328, 0.01], ["In", 0.744, 0.4998, 0.9989], ["Ti", 0.6714, 0.3379, 0.6045], ["O", 0.0054, 0.1861, 0.9461], ["O", 0.6266, 0.6201, 0.9769], ["Ti", 0.1726, 0.3868, 0.8262], ["Ti", 0.3826, 0.1851, 0.7129], ["Ba", 0.1681, 0.3877, 0.7266], ["O", 0.2163, 0.8991, 0.6902], ["Ti", 0.6957, 0.9598, 0.6458], ["Ba", 0.4448, 0.5008, 0.6681], ["O", 0.5876, 0.5998, 0.4421], ["Ti", 0.6059, 0.5222, 0.7649], ["Ba", 0.7698, 0.7388, 0.7179], ["O", 0.8748, 0.6996, 0.5785], ["O", 0.3273, 0.4448, 0.6036], ["Ti", 0.8769, 0.0481, 0.7203], ["O", 0.6384, 0.0349, 0.531], ["Ti", 0.2232, 0.4567, 0.4638], ["O", 0.4459, 0.4967, 0.7793], ["Ba", 0.3717, 0.2702, 0.9091], ["O", 0.3909, 0.0288, 0.923], ["Ti", 0.3308, 0.9408, 0.5508], ["O", 0.5997, 0.0519, 0.6196], ["Ba", 0.6595, 0.2393, 0.6982], ["Ba", 0.4066, 0.8955, 0.6509], ["O", 0.126, 0.4709, 0.6607], ["Ba", 0.037, 0.6954, 0.4931], ["Ba", 0.5055, 0.2116, 0.5018], ["O", 0.5485, 0.4034, 0.8836], ["O", 0.9789, 0.1005, 0.5544], ["O", 0.7948, 0.3528, 0.8638], ["O", 0.8515, 0.3996, 0.9683], ["Ti", 0.1679, 0.0445, 0.6871], ["Ti", 0.365, 0.4472, 0.5482], ["O", 0.4985, 0.8697, 0.5739], ["O", 0.1922, 0.107, 0.6436], ["Ba", 0.5004, 0.5927, 0.9199], ["O", 0.3614, 0.8921, 0.505], ["O", 0.2596, 0.5022, 0.5116], ["Ba", 0.3696, 0.2193, 0.6178], ["Ba", 0.5025, 0.919, 0.8468], ["O", 0.7178, 0.8265, 0.8401], ["O", 0.0155, 0.0646, 0.6961], ["O", 0.5285, 0.6257, 0.7287], ["O", 0.1667, 0.0339, 0.4382], ["O", 0.865, 0.5742, 0.4676], ["O", 0.2138, 0.7943, 0.4583], ["Ba", 0.9089, 0.4969, 0.5987], ["O", 0.4193, 0.0714, 0.5631], ["O", 0.6578, 0.6076, 0.5207], ["Ti", 0.3896, 0.6181, 0.7523], ["O", 0.9875, 0.884, 0.5218], ["O", 0.1497, 0.6028, 0.5948], ["O", 0.6479, 0.2929, 0.5554], ["O", 0.7311, 0.7639, 0.4662], ["Ti", 0.3948, 0.8789, 0.9336], ["O", 0.2175, 0.2681, 0.795], ["Ti", 0.291, 0.6797, 0.5931], ["Ba", 0.8571, 0.3571, 0.7873], ["O", 0.4165, 0.8464, 0.9849], ["Ba", 0.7838, 0.847, 0.9144], ["O", 0.3805, 0.0866, 0.4561], ["Ti", 0.1734, 0.4576, 0.6144], ["Ti", 0.2209, 0.1229, 0.8214], ["O", 0.56, 0.3275, 0.6378], ["O", 0.9103, 0.9814, 0.8829], ["O", 0.077, 0.7364, 0.7584], ["O", 0.6957, 0.6422, 0.7825], ["O", 0.0884, 0.35, 0.5929], ["O", 0.9528, 0.647, 0.8213], ["Ba", 0.1267, 0.2508, 0.5267], ["O", 0.2879, 0.5763, 0.7182], ["O", 0.3563, 0.7725, 0.9002], ["O", 0.1993, 0.0182, 0.5429], ["O", 0.9114, 0.8843, 0.4354], ["O", 0.9776, 0.5067, 0.7514], ["O", 0.6778, 0.4396, 0.7326], ["Ti", 0.7072, 0.6123, 0.4732], ["O", 0.8019, 0.3045, 0.6274], ["O", 0.1352, 0.5674, 0.4344], ["O", 0.8575, 0.9217, 0.7463], ["O", 0.3999, 0.8819, 0.4273], ["O", 0.9122, 0.7342, 0.6562], ["O", 0.0592, 0.681, 0.9588], ["Ba", 0.4261, 0.6727, 0.4904], ["O", 0.1736, 0.5198, 0.7969], ["O", 0.3467, 0.684, 0.6387], ["O", 0.6444, 0.1273, 0.4414], ["O", 0.2425, 0.1154, 0.7264], ["Ba", 0.9327, 0.8833, 0.8173], ["O", 0.4463, 0.0965, 0.6793], ["O", 0.5515, 0.8832, 0.9227], ["O", 0.878, 0.8679, 0.9788], ["O", 0.6249, 0.8483, 0.6682], ["Ti", 0.673, 0.4376, 0.5319], ["O", 0.4909, 0.2214, 0.7457], ["Ti", 0.885, 0.4279, 0.484], ["O", 0.2717, 0.8325, 0.5826], ["O", 0.2208, 0.873, 0.9502], ["Ba", 0.1228, 0.693, 0.6842], ["O", 0.5955, 0.0931, 0.8834], ["Ba", 0.4562, 0.292, 0.8094], ["Ba", 0.6404, 0.7021, 0.5829], ["Ba", 0.9716, 0.1607, 0.6245], ["Ba", 0.3088, 0.6348, 0.8439], ["O", 0.0197, 0.9093, 0.6029], ["Ba", 0.231, 0.9012, 0.7647], ["Ti", 0.2979, 0.9361, 0.4579], ["O", 0.8782, 0.3465, 0.4375], ["Ti", 0.6755, 0.685, 0.8327], ["Ti", 0.9056, 0.8041, 0.6118], ["O", 0.3574, 0.0591, 0.8129], ["Ti", 0.5604, 0.008, 0.571], ["O", 0.1176, 0.0125, 0.8142], ["O", 0.1361, 0.6853, 0.8882], ["O", 0.7004, 0.4238, 0.4824], ["O", 0.3943, 0.6242, 0.5613], ["O", 0.503, 0.4431, 0.5275], ["Ba", 0.1006, 0.0304, 0.9093], ["O", 0.3439, 0.3138, 0.6887], ["O", 0.8424, 0.423, 0.5341], ["Ti", 0.1877, 0.7132, 0.9331], ["O", 0.0377, 0.4311, 0.4869], ["Ti", 0.5657, 0.0537, 0.9291], ["O", 0.5317, 0.6873, 0.8456], ["O", 0.0297, 0.3818, 0.8404], ["O", 0.6853, 0.4865, 0.5888], ["O", 0.3605, 0.4889, 0.4447], ["O", 0.2827, 0.4184, 0.8587], ["O", 0.6463, 0.4286, 0.8089], ["O", 0.711, 0.0324, 0.9505], ["Ti", 0.6753, 0.4393, 0.8591], ["O", 0.3334, 0.3008, 0.5461], ["O", 0.2165, 0.1703, 0.868], ["O", 0.3779, 0.3735, 0.9735], ["O", 0.2837, 0.5974, 0.9492], ["Ti", 0.051, 0.9692, 0.556], ["Ba", 0.8078, 0.976, 0.4928], ["Ti", 0.0411, 0.6074, 0.7827], ["O", 0.8378, 0.1748, 0.7433], ["Ba", 0.8233, 0.1767, 0.9055], ["O", 0.3563, 0.7373, 0.781], ["O", 0.7716, 0.8906, 0.6081], ["O", 0.2227, 0.3031, 0.461], ["Ba", 0.9613, 0.5367, 0.8847], ["O", 0.7287, 0.5869, 0.8713], ["O", 0.5339, 0.1854, 0.9542], ["O", 0.7819, 0.046, 0.6778]]}, "structure_after_r2scan": {"lattice_angstrom": [[11.81, 0.0, 0.0], [0.0, 11.81, 0.0], [0.0, 0.0, 36.052]], "sites_fractional": [["In", 0.0172, 0.989, 0.4036], ["In", 0.2459, 0.1997, 0.4183], ["In", 0.0071, 0.4802, 0.4134], ["In", 0.2357, 0.734, 0.4053], ["In", 0.503, 0.0279, 0.4127], ["In", 0.7342, 0.2354, 0.4102], ["In", 0.5007, 0.5159, 0.4074], ["In", 0.7793, 0.7897, 0.4099], ["P", 0.13, 0.3548, 0.3724], ["P", 0.3767, 0.1304, 0.3664], ["P", 0.1289, 0.8644, 0.3617], ["P", 0.3742, 0.6279, 0.3651], ["P", 0.6215, 0.3765, 0.3712], ["P", 0.8785, 0.1242, 0.3705], ["P", 0.6269, 0.8858, 0.3716], ["P", 0.8792, 0.6225, 0.3745], ["In", 0.9999, 0.2503, 0.3281], ["In", 0.2544, 0.0017, 0.3263], ["In", 0.9924, 0.7403, 0.3266], ["In", 0.2435, 0.4918, 0.329], ["In", 0.5014, 0.2548, 0.3269], ["In", 0.7519, 0.0014, 0.3282], ["In", 0.5063, 0.7578, 0.3285], ["In", 0.7523, 0.5029, 0.3297], ["P", 0.125, 0.125, 0.2866], ["P", 0.375, 0.375, 0.2866], ["P", 0.125, 0.625, 0.2866], ["P", 0.375, 0.875, 0.2866], ["P", 0.625, 0.125, 0.2866], ["P", 0.875, 0.375, 0.2866], ["P", 0.625, 0.625, 0.2866], ["P", 0.875, 0.875, 0.2866], ["In", 0.0, 0.0, 0.2457], ["In", 0.25, 0.25, 0.2457], ["In", 0.0, 0.5, 0.2457], ["In", 0.25, 0.75, 0.2457], ["In", 0.5, 0.0, 0.2457], ["In", 0.75, 0.25, 0.2457], ["In", 0.5, 0.5, 0.2457], ["In", 0.75, 0.75, 0.2457], ["P", 0.125, 0.375, 0.2047], ["P", 0.375, 0.125, 0.2047], ["P", 0.125, 0.875, 0.2047], ["P", 0.375, 0.625, 0.2047], ["P", 0.625, 0.375, 0.2047], ["P", 0.875, 0.125, 0.2047], ["P", 0.625, 0.875, 0.2047], ["P", 0.875, 0.625, 0.2047], ["In", 0.0, 0.25, 0.1638], ["In", 0.25, 0.0, 0.1638], ["In", 0.0, 0.75, 0.1638], ["In", 0.25, 0.5, 0.1638], ["In", 0.5, 0.25, 0.1638], ["In", 0.75, 0.0, 0.1638], ["In", 0.5, 0.75, 0.1638], ["In", 0.75, 0.5, 0.1638], ["P", 0.125, 0.125, 0.1228], ["P", 0.375, 0.375, 0.1228], ["P", 0.125, 0.625, 0.1228], ["P", 0.375, 0.875, 0.1228], ["P", 0.625, 0.125, 0.1228], ["P", 0.875, 0.375, 0.1228], ["P", 0.625, 0.625, 0.1228], ["P", 0.875, 0.875, 0.1228], ["In", 0.9968, 0.0078, 0.0811], ["In", 0.2427, 0.2517, 0.0783], ["In", 0.0019, 0.4994, 0.0802], ["In", 0.253, 0.7454, 0.0833], ["In", 0.4955, 0.0049, 0.0813], ["In", 0.7497, 0.2497, 0.0812], ["In", 0.5027, 0.4962, 0.0826], ["In", 0.7521, 0.7496, 0.0832], ["P", 0.1226, 0.3848, 0.0333], ["P", 0.3633, 0.1164, 0.0365], ["P", 0.119, 0.8656, 0.0442], ["P", 0.3814, 0.6241, 0.0427], ["P", 0.6243, 0.3747, 0.0398], ["P", 0.8841, 0.144, 0.0383], ["P", 0.6379, 0.8873, 0.044], ["P", 0.8695, 0.623, 0.0414], ["In", 0.9675, 0.2948, 0.9893], ["In", 0.2671, 0.9435, 0.0023], ["In", 0.9831, 0.7593, 0.002], ["In", 0.2727, 0.501, 0.9965], ["In", 0.481, 0.2665, 0.0016], ["In", 0.7758, 0.997, 0.0023], ["In", 0.5315, 0.7393, 0.0095], ["In", 0.7422, 0.5079, 0.9979], ["Ti", 0.6573, 0.3668, 0.6036], ["O", 0.0011, 0.198, 0.945], ["O", 0.6255, 0.6287, 0.9756], ["Ti", 0.1724, 0.3907, 0.8334], ["Ti", 0.3764, 0.2024, 0.7137], ["Ba", 0.1725, 0.412, 0.7327], ["O", 0.1831, 0.9151, 0.6949], ["Ti", 0.6552, 0.0033, 0.6483], ["Ba", 0.4134, 0.5263, 0.6672], ["O", 0.5784, 0.637, 0.4395], ["Ti", 0.6092, 0.5526, 0.7662], ["Ba", 0.7293, 0.794, 0.7186], ["O", 0.8419, 0.7304, 0.59], ["O", 0.3109, 0.4623, 0.6028], ["Ti", 0.8594, 0.0853, 0.7204], ["O", 0.6167, 0.0589, 0.528], ["Ti", 0.2333, 0.4746, 0.4613], ["O", 0.4473, 0.5283, 0.7793], ["Ba", 0.3724, 0.2792, 0.9105], ["O", 0.3868, 0.0367, 0.9236], ["Ti", 0.3041, 0.9672, 0.5496], ["O", 0.5709, 0.0891, 0.6152], ["Ba", 0.6473, 0.2798, 0.7004], ["Ba", 0.3654, 0.9257, 0.6499], ["O", 0.1398, 0.4953, 0.6642], ["Ba", 0.0086, 0.7362, 0.4798], ["Ba", 0.4818, 0.2326, 0.4993], ["O", 0.5471, 0.4081, 0.885], ["O", 0.9556, 0.1285, 0.5509], ["O", 0.7909, 0.36, 0.8626], ["O", 0.8528, 0.4127, 0.9661], ["Ti", 0.1479, 0.0634, 0.6895], ["Ti", 0.3428, 0.4685, 0.548], ["O", 0.478, 0.8919, 0.5708], ["O", 0.1992, 0.107, 0.646], ["Ba", 0.491, 0.5992, 0.921], ["O", 0.3363, 0.9147, 0.5044], ["O", 0.2395, 0.5173, 0.5103], ["Ba", 0.3668, 0.2395, 0.6185], ["Ba", 0.5079, 0.9248, 0.8453], ["O", 0.7229, 0.83, 0.8427], ["O", 0.9956, 0.1039, 0.6937], ["O", 0.534, 0.6478, 0.7258], ["O", 0.1545, 0.0511, 0.4355], ["O", 0.8384, 0.5925, 0.463], ["O", 0.2003, 0.8153, 0.4553], ["Ba", 0.8961, 0.5225, 0.5901], ["O", 0.3963, 0.0948, 0.5597], ["O", 0.6383, 0.6374, 0.5218], ["Ti", 0.3991, 0.6516, 0.7518], ["O", 0.962, 0.907, 0.5199], ["O", 0.1299, 0.6214, 0.5955], ["O", 0.6244, 0.3211, 0.5552], ["O", 0.7257, 0.7907, 0.4669], ["Ti", 0.3899, 0.885, 0.9327], ["O", 0.2148, 0.2863, 0.7959], ["Ti", 0.267, 0.7061, 0.592], ["Ba", 0.8568, 0.3956, 0.7908], ["O", 0.4109, 0.8497, 0.9838], ["Ba", 0.7815, 0.8512, 0.916], ["O", 0.3659, 0.1004, 0.4539], ["Ti", 0.1597, 0.479, 0.6161], ["Ti", 0.2209, 0.1425, 0.822], ["O", 0.5489, 0.3643, 0.6382], ["O", 0.9073, 0.9928, 0.8835], ["O", 0.0759, 0.7628, 0.7757], ["O", 0.691, 0.6776, 0.7814], ["O", 0.071, 0.3713, 0.5953], ["O", 0.9214, 0.6162, 0.8215], ["Ba", 0.1034, 0.2805, 0.5232], ["O", 0.2837, 0.6126, 0.7224], ["O", 0.348, 0.7766, 0.9], ["O", 0.1725, 0.0434, 0.5415], ["O", 0.9109, 0.8853, 0.4334], ["O", 0.9955, 0.5469, 0.7469], ["O", 0.6896, 0.461, 0.7391], ["Ti", 0.6907, 0.6406, 0.4737], ["O", 0.7911, 0.3342, 0.6241], ["O", 0.1544, 0.5838, 0.4316], ["O", 0.8447, 0.9622, 0.7484], ["O", 0.3892, 0.8907, 0.4273], ["O", 0.8922, 0.7895, 0.6655], ["O", 0.0473, 0.6916, 0.954], ["Ba", 0.4132, 0.7011, 0.4907], ["O", 0.1591, 0.5236, 0.803], ["O", 0.3352, 0.7108, 0.6356], ["O", 0.6303, 0.1244, 0.4399], ["O", 0.2363, 0.1282, 0.7267], ["Ba", 0.9268, 0.9096, 0.8177], ["O", 0.4534, 0.12, 0.6813], ["O", 0.5453, 0.8881, 0.9214], ["O", 0.8791, 0.8773, 0.9793], ["O", 0.5835, 0.8888, 0.6684], ["Ti", 0.644, 0.4662, 0.5316], ["O", 0.4785, 0.2501, 0.7473], ["Ti", 0.8498, 0.4408, 0.4796], ["O", 0.2473, 0.8595, 0.5824], ["O", 0.2149, 0.8812, 0.9486], ["Ba", 0.0877, 0.7055, 0.6957], ["O", 0.5968, 0.0962, 0.8835], ["Ba", 0.4538, 0.323, 0.8118], ["Ba", 0.6161, 0.7292, 0.5867], ["Ba", 0.9535, 0.1852, 0.6224], ["Ba", 0.3077, 0.6494, 0.8417], ["O", 0.9894, 0.9455, 0.6021], ["Ba", 0.2326, 0.9218, 0.7676], ["Ti", 0.2837, 0.9566, 0.4562], ["O", 0.8396, 0.3301, 0.4435], ["Ti", 0.6811, 0.6884, 0.8351], ["Ti", 0.8785, 0.8442, 0.6192], ["O", 0.3565, 0.0774, 0.8146], ["Ti", 0.5378, 0.0308, 0.5679], ["O", 0.1157, 0.0331, 0.8162], ["O", 0.1337, 0.6874, 0.8856], ["O", 0.6727, 0.4556, 0.4816], ["O", 0.3645, 0.6468, 0.5593], ["O", 0.4824, 0.4699, 0.5273], ["Ba", 0.0987, 0.0463, 0.9083], ["O", 0.3346, 0.3289, 0.6888], ["O", 0.8285, 0.437, 0.5296], ["Ti", 0.1829, 0.7205, 0.9305], ["O", 0.0089, 0.4504, 0.4724], ["Ti", 0.5616, 0.0584, 0.9289], ["O", 0.5373, 0.6954, 0.8472], ["O", 0.035, 0.385, 0.8514], ["O", 0.6714, 0.5135, 0.5859], ["O", 0.377, 0.4968, 0.4485], ["O", 0.2968, 0.4339, 0.8591], ["O", 0.6467, 0.4772, 0.8139], ["O", 0.7058, 0.0348, 0.951], ["Ti", 0.6756, 0.4536, 0.8637], ["O", 0.3135, 0.3219, 0.5447], ["O", 0.2118, 0.2023, 0.8671], ["O", 0.3823, 0.385, 0.9736], ["O", 0.2721, 0.6033, 0.9492], ["Ti", 0.023, 0.9951, 0.5539], ["Ba", 0.7836, 0.002, 0.4874], ["Ti", 0.0354, 0.6204, 0.7889], ["O", 0.8264, 0.2119, 0.7438], ["Ba", 0.8153, 0.1843, 0.9059], ["O", 0.3767, 0.7711, 0.7817], ["O", 0.7442, 0.929, 0.6148], ["O", 0.2199, 0.3203, 0.4598], ["Ba", 0.9568, 0.5388, 0.8931], ["O", 0.7272, 0.5973, 0.8784], ["O", 0.5349, 0.1932, 0.9534], ["O", 0.7499, 0.079, 0.6815]]}, "definitions": "The barrier for holes is the channel's valence edge less the insulator's, and that for electrons is the insulator's conduction edge less the channel's. By our own rule, the glass's valence edge passes over one filled level for every 20 anions, which in oxides usually puts it 0.2 to 0.7 eV under the highest, and with nitrogen can put it further. Its conduction edge passes over up to as many empty levels that are spread over fewer than ten atoms.", "run_times": ["r²SCAN and HSE06 on the channel's crystal in our DFT code (8 atoms): 28 s on 16 vCPUs (AMD EPYC).", "melt, quench and vibrations of the glass with PET-MAD, 6 runs (100 atoms): 1,839 to 3,179 s each on 4 vCPUs (AMD EPYC).", "r²SCAN relaxation of the glass in our DFT code, 6 runs (100 atoms): 161 to 1,033 s each on 16 vCPUs (AMD EPYC, Intel Xeon).", "levels of the glass in our DFT code, once with HSE06 and twice with dielectric-dependent PBE0, 6 runs (100 atoms): 462 to 707 s each on 16 vCPUs (AMD EPYC, Intel Xeon).", "melt and quench of the insulator on the channel with PET-MAD, 10 runs (235 atoms): 760 to 1,197 s each on 16 vCPUs (AMD EPYC, Intel Xeon).", "r²SCAN relaxation of the stack in our DFT code, 10 runs (235 atoms): 251 to 952 s each on 16 vCPUs (AMD EPYC, Intel Xeon)."]}